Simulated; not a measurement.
{"series": "Responses to fields and strains: ZrO2, in a cell of 32 formula units, as a film at 0% strain", "what_changes": "the film's plane", "about": "These values are gathered from the members' own records, and the series may have further members that aren't given here. A pair of members is compared in the methods that have both. The methods disagree on it if two put it in opposite orders, each by more than any stated margin, and it's otherwise too close to tell if one is within that margin. Signs are counted likewise. A percentage is null where the mean size is within the margin. Agreement between methods doesn't show that they're right.", "quantities": [{"quantity": "the polar phase's static permittivity normal to the film", "methods_and_checks": ["DFT, for one domain at 0 K, from structures that the learned potential PET-MAD proposed. Each functional has its own relaxations. Against measurements, the static permittivity of stress-free cells in r²SCAN+rVV10 had errors of −31 to +145% (8 values) in HfO2 and its alloys and −11 to +27% (6 values) in ZrO2 and its alloys."], "members": [{"member": "(001)", "r²SCAN+rVV10": 26.7, "r²SCAN": 27.6, "PBEsol": 27.4, "LDA": 25.5}, {"member": "(111)", "r²SCAN+rVV10": 25.1, "r²SCAN": 25.9, "PBEsol": 26.4, "LDA": 24.6}, {"member": "(011)", "r²SCAN+rVV10": 26.8, "r²SCAN": 27.8, "PBEsol": 28.2, "LDA": 26.2}, {"member": "(101)", "r²SCAN+rVV10": 24.1, "r²SCAN": 24.8, "PBEsol": 25.1, "LDA": 23.5}], "agreement": {"margin": 0.3, "all methods": {"on_each_member's_sign": {"agree": 4, "disagree": 0}, "on_each_pair's_order": {"agree": 5, "disagree": 0, "too_close_to_tell": 1}}, "r²SCAN against r²SCAN+rVV10": {"on_each_member's_sign": {"agree": 4, "disagree": 0}, "on_each_pair's_order": {"agree": 5, "disagree": 0, "too_close_to_tell": 1}, "mean_difference": 0.85, "mean_absolute_difference_as_percent_of_the_mean_size": 3.3, "mean_absolute_difference_in_changes_between_members_as_percent_of_their_mean_size": 10.3}, "PBEsol against r²SCAN+rVV10": {"on_each_member's_sign": {"agree": 4, "disagree": 0}, "on_each_pair's_order": {"agree": 5, "disagree": 0, "too_close_to_tell": 1}, "mean_difference": 1.1, "mean_absolute_difference_as_percent_of_the_mean_size": 4.3, "mean_absolute_difference_in_changes_between_members_as_percent_of_their_mean_size": 24.7}, "LDA against r²SCAN+rVV10": {"on_each_member's_sign": {"agree": 4, "disagree": 0}, "on_each_pair's_order": {"agree": 5, "disagree": 0, "too_close_to_tell": 1}, "mean_difference": -0.725, "mean_absolute_difference_as_percent_of_the_mean_size": 2.8, "mean_absolute_difference_in_changes_between_members_as_percent_of_their_mean_size": 21.6}}}, {"quantity": "the polar phase's e33, in C/m²", "methods_and_checks": ["DFT, for one domain at 0 K, from structures that the learned potential PET-MAD proposed. Each functional has its own relaxations. Signs are for an axis along the polarisation, as counted from the fluorite structure. This quantity wasn't checked against measurements in HfO2 or ZrO2."], "members": [{"member": "(001)", "r²SCAN+rVV10": -1.66, "r²SCAN": -1.49, "PBEsol": -1.57, "LDA": -1.78}, {"member": "(111)", "r²SCAN+rVV10": -1.67, "r²SCAN": -1.49, "PBEsol": -1.57, "LDA": -1.78}, {"member": "(011)", "r²SCAN+rVV10": -1.66, "r²SCAN": -1.49, "PBEsol": -1.57, "LDA": -1.78}, {"member": "(101)", "r²SCAN+rVV10": -1.66, "r²SCAN": -1.49, "PBEsol": -1.56, "LDA": -1.78}], "agreement": {"margin": 0.015, "all methods": {"on_each_member's_sign": {"agree": 4, "disagree": 0}, "on_each_pair's_order": {"agree": 0, "disagree": 0, "too_close_to_tell": 6}}, "r²SCAN against r²SCAN+rVV10": {"on_each_member's_sign": {"agree": 4, "disagree": 0}, "on_each_pair's_order": {"agree": 0, "disagree": 0, "too_close_to_tell": 6}, "mean_difference": 0.172, "mean_absolute_difference_as_percent_of_the_mean_size": 10.4, "mean_absolute_difference_in_changes_between_members_as_percent_of_their_mean_size": null}, "PBEsol against r²SCAN+rVV10": {"on_each_member's_sign": {"agree": 4, "disagree": 0}, "on_each_pair's_order": {"agree": 0, "disagree": 0, "too_close_to_tell": 6}, "mean_difference": 0.095, "mean_absolute_difference_as_percent_of_the_mean_size": 5.7, "mean_absolute_difference_in_changes_between_members_as_percent_of_their_mean_size": null}, "LDA against r²SCAN+rVV10": {"on_each_member's_sign": {"agree": 4, "disagree": 0}, "on_each_pair's_order": {"agree": 0, "disagree": 0, "too_close_to_tell": 6}, "mean_difference": -0.118, "mean_absolute_difference_as_percent_of_the_mean_size": 7.1, "mean_absolute_difference_in_changes_between_members_as_percent_of_their_mean_size": null}}}, {"quantity": "the polar phase's d33 with its plane clamped, in pm/V", "methods_and_checks": ["DFT, for one domain at 0 K, from structures that the learned potential PET-MAD proposed. Each functional has its own relaxations. Signs are for an axis along the polarisation, as counted from the fluorite structure. This quantity wasn't checked against measurements in HfO2 or ZrO2."], "members": [{"member": "(001)", "r²SCAN+rVV10": -4.42, "r²SCAN": -3.91, "PBEsol": -4.3, "LDA": -4.77}, {"member": "(111)", "r²SCAN+rVV10": -2.36, "r²SCAN": -2.54, "PBEsol": -2.19, "LDA": -1.89}, {"member": "(011)", "r²SCAN+rVV10": -2.15, "r²SCAN": -1.95, "PBEsol": -1.9, "LDA": -1.97}, {"member": "(101)", "r²SCAN+rVV10": -4.14, "r²SCAN": -4.54, "PBEsol": -4.04, "LDA": -3.49}], "agreement": {"margin": 0.05, "all methods": {"on_each_member's_sign": {"agree": 4, "disagree": 0}, "on_each_pair's_order": {"agree": 4, "disagree": 2}}, "r²SCAN against r²SCAN+rVV10": {"on_each_member's_sign": {"agree": 4, "disagree": 0}, "on_each_pair's_order": {"agree": 5, "disagree": 1}, "mean_difference": 0.0325, "mean_absolute_difference_as_percent_of_the_mean_size": 9.9, "mean_absolute_difference_in_changes_between_members_as_percent_of_their_mean_size": 36.2}, "PBEsol against r²SCAN+rVV10": {"on_each_member's_sign": {"agree": 4, "disagree": 0}, "on_each_pair's_order": {"agree": 6, "disagree": 0}, "mean_difference": 0.16, "mean_absolute_difference_as_percent_of_the_mean_size": 4.9, "mean_absolute_difference_in_changes_between_members_as_percent_of_their_mean_size": 5.8}, "LDA against r²SCAN+rVV10": {"on_each_member's_sign": {"agree": 4, "disagree": 0}, "on_each_pair's_order": {"agree": 5, "disagree": 1}, "mean_difference": 0.237, "mean_absolute_difference_as_percent_of_the_mean_size": 12.6, "mean_absolute_difference_in_changes_between_members_as_percent_of_their_mean_size": 38.3}}}, {"quantity": "the tetragonal phase's static permittivity normal to the film, with its fourfold axis in the film's plane", "methods_and_checks": ["DFT, for one domain at 0 K, from structures that the learned potential PET-MAD proposed. Each functional has its own relaxations. Against measurements, the static permittivity of stress-free cells in r²SCAN+rVV10 had errors of −31 to +145% (8 values) in HfO2 and its alloys and −11 to +27% (6 values) in ZrO2 and its alloys."], "members": [{"member": "(001)", "r²SCAN+rVV10": 69.7, "r²SCAN": 81.7, "PBEsol": 76.4, "LDA": 58.3}, {"member": "(011)", "r²SCAN+rVV10": 72.6, "r²SCAN": 85.5, "PBEsol": 78.5, "LDA": 58.6}], "agreement": {"margin": 0.6, "all methods": {"on_each_member's_sign": {"agree": 2, "disagree": 0}, "on_each_pair's_order": {"agree": 0, "disagree": 0, "too_close_to_tell": 1}}, "r²SCAN against r²SCAN+rVV10": {"on_each_member's_sign": {"agree": 2, "disagree": 0}, "on_each_pair's_order": {"agree": 1, "disagree": 0}, "mean_difference": 12.5, "mean_absolute_difference_as_percent_of_the_mean_size": 17.5, "mean_absolute_difference_in_changes_between_members_as_percent_of_their_mean_size": 31.0}, "PBEsol against r²SCAN+rVV10": {"on_each_member's_sign": {"agree": 2, "disagree": 0}, "on_each_pair's_order": {"agree": 1, "disagree": 0}, "mean_difference": 6.3, "mean_absolute_difference_as_percent_of_the_mean_size": 8.9, "mean_absolute_difference_in_changes_between_members_as_percent_of_their_mean_size": 27.6}, "LDA against r²SCAN+rVV10": {"on_each_member's_sign": {"agree": 2, "disagree": 0}, "on_each_pair's_order": {"agree": 0, "disagree": 0, "too_close_to_tell": 1}, "mean_difference": -12.7, "mean_absolute_difference_as_percent_of_the_mean_size": 17.8, "mean_absolute_difference_in_changes_between_members_as_percent_of_their_mean_size": 89.7}}}]}